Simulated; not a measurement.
{"formula": "Ca2ScGaS5", "space_group": "Cmc2_1", "property": "orbital make-up of the electronic states", "method": {"name": "r²SCAN, with Löwdin's projections of the states", "program": "our DFT code", "known_error": "In our tests on 61 crystals, our DFT code and VASP agreed within 0.05 eV on a centre and 1 point on a share nine times in ten, but another choice of orbitals often changes a share by 10 to 60% of itself, and typically moves a centre by 0.1 eV, or by 0.3 for an early metal's d and 0.7 for a metal's p."}, "notes": ["Our DFT code projects the states on free atoms' orbitals, made orthogonal by Löwdin's method, and our own script averages over energy, so counts and shares are approximate.", "A shell's centre is the mean energy of the middle 80% of its filled states, over all its element's atoms, and its marks are the means around their 10% and 90% points. Its count includes its share of the bonds, so a formally empty shell has one too.", "Energies are from the valence-band top, and states are counted down to −17 eV. A shell may have gaps between its marks, so its centre is a mean and needn't be a level. Weight in a distant band can pull a mark far out, and the centre too.", "The shares of the highest filled and the lowest empty state are means over any states that are degenerate with them. Those within 0.3 eV can differ, since a flatter band nearby can outweigh that state.", "The rest of the states lies in shells that aren't named, such as most elements' outer s, or in no orbital, as between the atoms. Most metals' empty p shells aren't projected on, so their neighbours' counts and shares take in part of that weight.", "The empty d shell of Ca is projected on for the shares, and not for the counts.", "The d shells of Ca and Sc are wide enough to take in part of the neighbours' states, so their weight in the filled states can be too high.", "The remaining notes are on the crystal's structure and ground state.", "The gap in r²SCAN is typically 20 to 30% too narrow, by our tests."], "values": {"filled_shells": {"Sc 3d": {"electrons_per_atom": 1.6, "centre_eV": null, "lower_mark_eV": null, "upper_mark_eV": -1.0}, "Ga 4s": {"electrons_per_atom": 0.9, "centre_eV": -7.77, "lower_mark_eV": -13.3, "upper_mark_eV": -4.4}, "Ga 4p": {"electrons_per_atom": 1.8, "centre_eV": null, "lower_mark_eV": null, "upper_mark_eV": -2.0}, "S 3p": {"electrons_per_atom": 5.0, "centre_eV": -1.98, "lower_mark_eV": -4.0, "upper_mark_eV": -0.6}}, "shares_within_0.3_eV_of_the_valence_band_top_percent": {"S 3p": 92, "Sc 3d": 3, "Ca 3d": 2, "Ga 4p": 1, "the rest": 2}, "shares_within_0.3_eV_of_the_conduction_band_bottom_percent": {"Sc 3d": 66, "Ca 3d": 18, "S 3p": 7, "Ga 4p": 1, "the rest": 8}, "shares_of_the_highest_filled_state_percent": {"S 3p": 94, "Sc 3d": 2, "Ca 3d": 1, "Ga 4p": 1, "the rest": 2}, "shares_of_the_lowest_empty_state_percent": {"Sc 3d": 61, "Ca 3d": 25, "S 3p": 4, "the rest": 9}}, "structure": {"cell": {"a": 3.762, "b": 16.899, "c": 11.946}, "sites": [["Ca", "4a", 0, 0.1141, 0], ["Ca", "4a", 0, 0.1299, 0.3563], ["Sc", "4a", 0, 0.2108, 0.6486], ["Ga", "4a", 0, 0.4425, 0.2409], ["S", "4a", 0, 0.0482, 0.6309], ["S", "4a", 0, 0.289, 0.0045], ["S", "4a", 0, 0.3119, 0.3007], ["S", "4a", 0, 0.3567, 0.6725], ["S", "4a", 0, 0.497, 0.9045]], "relaxed_in": "r²SCAN", "starting_structure": "a calculated one from the Alexandria database"}, "ground_state": {"method": "r²SCAN", "program": "our DFT code", "energy_above_hull_meV_per_atom": 31, "magnetic_order": "none"}, "notes_on_the_results": {"notes": ["Part of Sc 3d lies far down, among the s bands, which pull its lower mark down to −9.1 eV, and can pull its centre too, which comes out at −2.51 eV, so neither is given as a value.", "Part of Ga 4p lies far down, among the s bands, which pull its lower mark down to −12.4 eV, and can pull its centre too, which comes out at −6.37 eV, so neither is given as a value."]}, "run_times": {"this_property": ["Our DFT code, r²SCAN single point with density of states, 2 runs (18 atoms, 147 k-points, 1,125-point k-mesh for the density of states): 82 to 86 s each on 16 vCPUs (AMD EPYC).", "Of these, the runs added for the analysis of the shells (methods run: r²SCAN) used 23 vCPU-minutes.", "Of these, the runs added for the analysis of the band edges (methods run: r²SCAN) used 22 vCPU-minutes.", "A calculation may also rest on runs that weren't added for it."]}}